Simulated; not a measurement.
{"formula": "As2Te2S", "space_group": "R-3m", "property": "surface energy and band edges", "of": {"face": "(1 0 -1 4)", "termination": "As, with Te at 1.07 Å beneath it as cut"}, "method": {"name": "r²SCAN+rVV10 on a slab, with HSE06 for the band edges that are marked so", "program": "dft", "known_error": "In our tests on ten faces, ionisation energies were on average 0.4 eV off in HSE06 and 0.8 in r²SCAN, and up to 1.1 and 1.7 too low (MgO), and seven faces' affinities 0.3 and 0.4 eV off on average, and up to 0.9 and 1.2; the surface energy is untested."}, "notes": ["Layers, chains or molecules can stay where the learned potential left them, with forces under the limit, so the outer atoms' moves are unsure.", "The cut breaks 9.6 As–S (2.74 Å) and 4.8 As–Te (2.78 Å) bonds per nm², for the two new faces together.", "The slab is bare and stoichiometric. A learned potential (PET-OMat) chose its cut and starting positions, from which r²SCAN+rVV10 relaxed it, with its middle held. A reconstruction may have been missed.", "The remaining notes are on the crystal's structure and ground state.", "Without spin–orbit coupling, a narrow gap in r²SCAN+rVV10 of a compound of Sb, Te, Hg or Tl can be too wide as well as too narrow.", "With spin–orbit coupling a gap in r²SCAN+rVV10 is usually too narrow, so it needn't be nearer the real one than the gap without."], "structure": {"cell": {"a": 3.903, "c": 29.137}, "sites": [["As", "6c", 0, 0, 0.3868], ["Te", "6c", 0, 0, 0.224], ["S", "3a", 0, 0, 0]], "relaxed_in": "r²SCAN+rVV10", "starting_structure": "a calculated one from the Alexandria database", "slab": {"atoms": 35, "thickness_A": 21.5, "surface_cell": {"a": 3.9, "b": 10.71, "gamma": 90.0}}}, "values": {"surface_energy_J_per_m2": 0.28, "ionisation_energy_eV": 5.07, "electron_affinity_eV": 4.31, "ionisation_energy_hse06_eV": 5.21, "electron_affinity_hse06_eV": 4.2, "gap_at_face_eV": 0.76, "tensile_surface_stress_averaged_over_directions_N_per_m": -0.1, "outer_atoms_move_out_from_slab_middle_A": {"As": -0.42}}, "ground_state": {"method": "r²SCAN+rVV10", "program": "dft", "energy_above_hull_meV_per_atom": 31, "magnetic_order": "none"}, "notes_on_the_results": {"notes": ["The values leave out spin–orbit coupling, which takes the crystal's gap from 0.76 to 0.58 eV, and can move both band edges."]}, "run_times": {"this_property": ["The learned potential PET-OMat, first guess at the structure, which DFT may not use (5 atoms): 7 s on 4 vCPUs (Intel Xeon).", "The learned potential PET-OMat, screening and relaxations of candidate slabs, 3 runs (at most 128 atoms): from 31 s (1 face) to 87 s (14 faces) on 16 vCPUs, summing to 2.6 min.", "r²SCAN+rVV10 relaxation in a fixed cell (10 atoms, 36 k-points, cell with vacuum, 5 steps): 9 s on 4 vCPUs (Intel Xeon 6975P-C).", "r²SCAN+rVV10 single point, 2 runs: 7 s (10 atoms, 64 k-points, cell with vacuum) and 15 s (5 atoms, 256 k-points) on 4 vCPUs.", "r²SCAN+rVV10 relaxation in a fixed cell, 5 runs (cell with vacuum): from 7 s (15 atoms, 36 k-points, 2 steps) to 57 s (35 atoms, 18 k-points, 9 steps) on 16 vCPUs (AMD EPYC), summing to 3.3 min.", "r²SCAN+rVV10 single point, 4 runs: from 8 s (10 atoms, 25 k-points, cell with vacuum) to 23 s (5 atoms, 312 k-points) on 4 vCPUs (AMD EPYC), summing to 61 s.", "r²SCAN+rVV10 single point, 6 runs (cell with vacuum): from 9 s (25 atoms, 10 k-points) to 28 s (30 atoms, 24 k-points) on 16 vCPUs (AMD EPYC), summing to 2.0 min.", "r²SCAN+rVV10 single point with band energies, 3 runs (cell with vacuum): from 10 s (15 atoms, 64 k-points, bands at 16 k-points) to 63 s (40 atoms, 24 k-points, bands at 26 k-points) on 16 vCPUs (AMD EPYC), summing to 2.2 min.", "r²SCAN+rVV10 single point with band energies, 2 runs (5 atoms, bands at 1 k-point): 5 s (121 k-points) and 6 s (169 k-points) on 4 vCPUs (AMD EPYC).", "HSE06 single point with band energies (5 atoms, 121 k-points, bands at 7 k-points): 18 s on 16 vCPUs (AMD EPYC).", "HSE06 single point, 3 runs (cell with vacuum): from 10 s (10 atoms, 25 k-points) to 2.7 min (30 atoms, 10 k-points) on 16 vCPUs (AMD EPYC), summing to 3.8 min.", "Together these used 3.9 vCPU-hours.", "These runs were for 3 cuts of its faces together."]}}